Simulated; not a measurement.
{"formula": "Sr2Au4ZnSi3", "space_group": "P-4m2", "property": "relaxed structure and formation energy", "method": {"name": "r²SCAN", "program": "our DFT code", "known_error": "On alloys and other crystals with few anions or none in our tests, it missed measured formation enthalpies by 0.05 eV per atom and volumes by 1.5% on average. Its competing phases and elements may have used any of our builds. Put on one zero, their energies agreed within 0.13 meV per atom in nine of ten, but about one magnetic run in fifty ended in another state."}, "notes": ["A learned potential took the relaxation's first steps, and DFT finished it. No distortion of lower symmetry was looked for, except any that an order of spins or orbitals brings, so the crystal may be unstable against one.", "The values with spin–orbit coupling rest on a further run, with no atom moved. All the others leave it out. In our tests on six compounds, our DFT code and VASP differed by 0.01 eV per atom on average in the coupling's effect on the formation energy.", "The hull is built from a list of measured and predicted phases of these elements, in the same method. Most of those were relaxed by a learned potential and then loosely by DFT, which in a few left the potential's cell as it was.", "In our tests the cohesive energies of 22 transition metals missed by 0.4 eV per atom on average, and a compound carries its elements' errors in proportion.", "The states at the Fermi level are averaged over about 0.1 eV.", "A label such as Au1 counts that element's sites, in the structure's order.", "The formation energy is relative to fcc Sr (ferromagnetic in r²SCAN, unlike the real metal; the moments lower that metal by about 8 meV per Sr atom), fcc Au, hcp Zn and diamond Si.", "Our list of phases has no other structure of this formula, so none was compared."], "structure": {"cell": {"a": 4.418, "c": 10.304}, "sites": [["Sr", "2g", 0, 0.5, 0.2489], ["Au", "1a", 0, 0, 0], ["Au", "1b", 0.5, 0.5, 0], ["Au", "2g", 0, 0.5, 0.629], ["Zn", "1c", 0.5, 0.5, 0.5], ["Si", "1d", 0, 0, 0.5], ["Si", "2g", 0, 0.5, 0.8702]], "relaxed_in": "r²SCAN", "before_relaxation": {"source": "a calculated one from the Alexandria database", "space_group": "P-4m2", "cell": {"a": 4.469, "c": 10.342}, "sites": [["Sr", "2g", 0, 0.5, 0.2488], ["Au", "1a", 0, 0, 0], ["Au", "1b", 0.5, 0.5, 0], ["Au", "2g", 0, 0.5, 0.6304], ["Zn", "1c", 0.5, 0.5, 0.5], ["Si", "1d", 0, 0, 0.5], ["Si", "2g", 0, 0.5, 0.871]]}}, "values": {"formation_energy_eV_per_atom": -0.539, "energy_above_hull_meV_per_atom": 6, "cohesive_energy_eV_per_atom": 3.81, "band_gap_eV": 0.0, "states_at_fermi_level_per_eV_per_atom": 0.4, "unenhanced_sommerfeld_coefficient_mJ_per_K2_per_mol_of_atoms": 0.95, "density_g_per_cm3": 9.19, "volume_Å3_per_atom": 20.11, "magnetic_order": "none", "formation_energy_with_spin_orbit_eV_per_atom": -0.564, "band_gap_with_spin_orbit_eV": 0.0, "states_at_fermi_level_with_spin_orbit_per_eV_per_atom": 0.4, "dimensions_of_bonding": 3, "is_polar": false, "nearest_neighbours_Å": {"Au–Si": 2.48, "Au–Zn": 2.58, "Sr–Si": 3.36}, "neighbours": {"Sr": "6 Si (4 at 3.36 and 2 at 3.40 Å), 8 Au (4 at 3.37 and 4 at 3.39 Å) and 2 Zn at 3.40 Å [1 more Si at 3.90 Å]", "Au1 and Au2": "4 Si at 2.58 Å, 4 Au at 3.12 Å and 4 Sr at 3.39 Å", "Au3": "3 Si (1 at 2.48 and 2 at 2.58 Å), 2 Zn at 2.58 Å and 4 Sr at 3.37 Å", "Zn": "4 Au at 2.58 Å, 4 Si at 3.12 Å and 4 Sr at 3.40 Å", "Si1": "4 Au at 2.58 Å, 4 Zn at 3.12 Å and 4 Sr at 3.40 Å", "Si2": "5 Au (1 at 2.48 and 4 at 2.58 Å) and 4 Sr at 3.36 Å [1 more Sr at 3.90 Å]"}, "lowest_mixture_of_other_formulas": [{"formula": "SrAu3Si", "space_group": "P4/nmm", "share_of_atoms": 0.522, "formation_energy_eV_per_atom": -0.606, "structure_is_by_analogy": true}, {"formula": "Sr2AuSi3", "space_group": "Fmmm", "share_of_atoms": 0.253, "formation_energy_eV_per_atom": -0.692, "structure_is_from": "OQMD"}, {"formula": "SrAu4Zn9", "space_group": "I4/mcm", "share_of_atoms": 0.156, "formation_energy_eV_per_atom": -0.346, "structure_is_by_analogy": true}, {"formula": "Si", "share_of_atoms": 0.069}], "energy_above_that_mixture_meV_per_atom": 6}, "notes_on_the_results": {"notes": ["The relaxed crystal is itself among the listed phases, one from Alexandria.", "No lower state came from starting with parallel or opposed spins."]}, "run_times": {"relaxation_and_ground_state": ["The learned potential PET-MAD, first guess at the structure, which DFT may not use (10 atoms): 14 s on 4 vCPUs (AMD EPYC).", "Our DFT code, r²SCAN single point, 9 runs (10 atoms): from 12 s (196 k-points, light settings) to 29 s (192 k-points, spin-polarised, light settings) on 4 vCPUs (AMD EPYC), summing to 3.1 min.", "Our DFT code, r²SCAN single point, 3 runs (20 atoms, spin-polarised, light settings): from 19 s (98 k-points) to 26 s (96 k-points) on 16 vCPUs (AMD EPYC), summing to 66 s.", "Our DFT code, r²SCAN relaxation (10 atoms, 196 k-points, 5 steps): 10 s on 16 vCPUs (AMD EPYC).", "Our DFT code, r²SCAN single point with band energies (10 atoms, 256 k-points, bands at 115 k-points): 14 s on 16 vCPUs (AMD EPYC).", "Our DFT code, r²SCAN single point with density of states (10 atoms, 147 k-points, 1,176-point k-mesh for the density of states): 13 s on 16 vCPUs (AMD EPYC).", "Our DFT code, r²SCAN+SOC single point with density of states (10 atoms, 147 k-points, 1,176-point k-mesh for the density of states): 24 s on 16 vCPUs (AMD EPYC).", "Together these used 47 vCPU-minutes."]}}